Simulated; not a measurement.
{"property": "binding energies and charge levels of a defect pair", "host": "rutile TiO₂", "formula": "TiO2", "space_group": "P4_2/mnm", "defect": "Al on a site of Ti next to Mg on a site of Ti", "symbol": "Al_Ti–Mg_Ti", "method": "The defects' values and the gaps are calculated by DFT, and not measured. The main ones are the hybrid HSE06's, with r²SCAN's beside them where those were obtained. The program is the DFT code, a plane-wave PAW code, at 420 eV, with one mean-value k-point in each supercell. In every functional the cell is held at r²SCAN's lattice, and the host's sites and the distances between them are r²SCAN's. At each charge r²SCAN relaxed many starts in the small cell (sites, bonds made or broken, spins and random moves), and the best of those in the main cell. HSE06 then relaxed the best few at the charges that might be stable, with further starts where a carrier might settle on one atom. Charged cells have Kumagai and Oba's correction (Phys. Rev. B 89, 195205), by our own code, with the static permittivity. Band edges are the perfect crystal's in the same functional, a hybrid's from a coarse mesh plus r²SCAN's change to a fine one, and they aren't shifted to the measured gap. As a check of the size, r²SCAN's lowest structures were relaxed again in the large cell. There is no spin–orbit coupling, dispersion term or vibrational energy. Each run's spin is collinear and fixed. Open shells with no net spin were tried only on dangling bonds in a covalent crystal, or where some moments had turned over by themselves. Holes on separate anions were mostly tried only with parallel spins, so their net spin is undecided.", "known_error": "Against 60 measured levels of pairs, most of them in Si and none a deep one in an oxide, this method's HSE06 missed by 0.09 eV on average and by at most 0.42, so close levels or spins may be in the wrong order, and 14 of the 60 came out metastable or at or beyond a band's edge. Against 18 measured binding energies HSE06 missed by 0.21 eV on average and by at most 0.74, nearly always binding too strongly. Other functionals' values weren't checked against measurements. Levels in wide-gap oxides and nitrides are probably less sure, since they move with the share of exact exchange. The large cell moved about 95% of r²SCAN's levels and bindings by 0.09 eV or less, though it tends to move a layered host's further. Searching 61 defects again, with three times the random moves, found a lower state in HSE06 for 5 of them, by 0.2 to 0.5 eV, and at 7 of 183 stable charges.", "definitions": "The two parts are nearest neighbours of their kinds of site, and an interstitial lies beside its partner or on an atom beside it. A binding energy is the separate parts' energy less the pair's, so it's positive where they attract. At a fixed charge the parts share it in the cheapest way that their counted states allow, which may leave a hole (h⁺) or an electron (e⁻) to the crystal. At a given Fermi level each has its own stable charge, and electrons come and go at that level. A neutral defect is the lowest of its neutral state and its charged ones with their carriers given to the crystal, at the band's edge or self-trapped. Each charge has the lowest sites, shape and spin that were found for it, so a level may join states on unlike sites. Levels are thermodynamic. Stable charges, structures and unlabelled values are HSE06's. A level at or just beyond an edge is of a localised state, and may lie inside the real gap, above all where HSE06's is too narrow. Another functional's values are for the same charges, from its own valence band, and may lie outside its own gap. They're left out where no such state was obtained in it, or its lowest isn't counted. A state isn't counted if a carrier has over 30% of its weight spread on the far half of the atoms, so shallow, hydrogen-like levels are missing, and such a donor or acceptor shows as charged across the gap. Nor is one in which the host breaks down at an extreme charge, by joining its anions with more holes than the parts bring or by further atoms leaving their sites, though most that have a milder charge's shape do count, as do most pairs with v_O at +2. Such states weren't searched in full. A state's energy is its cell's less the perfect cell's, with its electrons exchanged at the valence band's top and no reservoir for its atoms. Its nearest atoms are in Å from its middle. An atom's moment is the spin in its share of the cell, which can be a neighbour's dangling bond's. A small v is a vacancy.", "notes_with_values_in_HSE06_unless_they_name_another_method": ["Some of these results are doubtful; see the notes after them."], "band_gap_eV": {"HSE06": 3.38, "r2SCAN": 2.22}, "binding_energies": {"at_fixed_charge": [{"reaction": "Al_Ti(+1) + Mg_Ti(0) → Al_Ti–Mg_Ti(+1)", "doubt": "Undecided, since in HSE06 it would move by -0.9 eV with the rearranged states that aren't counted.", "binding_eV": {"HSE06": 0.72}}, {"reaction": "Al_Ti(0) + Mg_Ti(0) → Al_Ti–Mg_Ti(0)", "binding_eV": {"HSE06": 0.71}}, {"reaction": "Al_Ti(-1) + Mg_Ti(-2) → Al_Ti–Mg_Ti(-3)", "binding_eV": {"HSE06": 0.11, "r2SCAN": 0.07, "r2SCAN_in_the_large_cell": 0.0}}], "by_fermi_level_in_HSE06": [{"fermi_level": "the host's own trapped hole's", "reaction": "Al_Ti(+1) + Mg_Ti(0) → Al_Ti–Mg_Ti(+1)", "doubt": "Undecided, since in HSE06 it would move by +0.4 eV with the rearranged states that aren't counted.", "binding_eV": {"HSE06": 0.72}}, {"fermi_level": "mid-gap", "reaction": "Al_Ti(-1) + Mg_Ti(-2) → Al_Ti–Mg_Ti(-3)", "binding_eV": {"HSE06": 0.11}}, {"fermi_level": "the host's own trapped electron's", "reaction": "Al_Ti(-1) + Mg_Ti(-2) → Al_Ti–Mg_Ti(-3)", "binding_eV": {"HSE06": 0.11}}], "between_neutral_defects_in_HSE06": {"binding_eV": {"HSE06": 0.71}, "with_their_carriers_in_the_crystal": []}}, "stable_charges_in_HSE06": [1, 0, -3], "charge_transition_levels": [{"transition": "(+1/0)", "above_valence_band_eV": {"HSE06": 0.31, "r2SCAN": -0.36}, "below_conduction_band_in_HSE06_eV": 3.07}, {"transition": "(0/-3)", "above_valence_band_eV": {"HSE06": 0.57, "r2SCAN": -0.21, "r2SCAN_in_the_large_cell": -0.16}, "below_conduction_band_in_HSE06_eV": 2.81}], "levels_of_metastable_charges_between": [{"transition": "(0/-1)", "above_valence_band_eV": {"HSE06": 0.7, "r2SCAN": -0.03}, "below_conduction_band_in_HSE06_eV": 2.68}, {"transition": "(-1/-2)", "above_valence_band_eV": {"HSE06": 0.71, "r2SCAN": -0.34}, "below_conduction_band_in_HSE06_eV": 2.68}, {"transition": "(-2/-3)", "above_valence_band_eV": {"HSE06": 0.3, "r2SCAN": -0.26}, "below_conduction_band_in_HSE06_eV": 3.08}], "parts_alone": {"Al_Ti": {"stable_charges_in_HSE06": [1, 0, -1], "charge_transition_levels": [{"transition": "(+1/0)", "above_valence_band_eV": {"HSE06": 0.31}, "below_conduction_band_in_HSE06_eV": 3.08}, {"transition": "(0/-1)", "above_valence_band_eV": {"HSE06": 0.32}, "below_conduction_band_in_HSE06_eV": 3.06}]}, "Mg_Ti": {"stable_charges_in_HSE06": [0, -2], "charge_transition_levels": [{"transition": "(0/-2)", "above_valence_band_eV": {"HSE06": 0.4}, "below_conduction_band_in_HSE06_eV": 2.99}], "levels_of_metastable_charges_between": [{"transition": "(0/-1)", "above_valence_band_eV": {"HSE06": 0.5}, "below_conduction_band_in_HSE06_eV": 2.88}, {"transition": "(-1/-2)", "above_valence_band_eV": {"HSE06": 0.29}, "below_conduction_band_in_HSE06_eV": 3.09}]}}, "states": [{"method": "HSE06", "charge": 1, "stable_for_fermi_levels_eV": [0.0, 0.31], "net_spin_μB": 2, "structure": "One Al lies 0.42 Å from a 6-fold site of Ti, with 6 O at 1.76 to 2.05 Å. One Mg lies on a 6-fold site of Ti, with 6 O at 1.98 to 2.35 Å. Those two atoms are 3.29 Å apart. Of the host's other atoms, these have drawn together: O–O from 2.78 to 1.32 Å. Of the host's other atoms, these have drawn apart: O–Ti from 1.95 to 2.81 Å and Ti–O from 1.98 to 2.69 Å. Its largest moments, in μB, are 0.90 on O, 0.48 on O and 0.46 on O.", "energy_eV": {"HSE06": 2544.236}, "of_which_Kumagai_Oba_correction_eV": -0.108, "nearest_atoms": ["Al 0.13 0.10 -1.64", "Mg -0.13 -0.10 1.64", "O 1.24 1.44 -1.38", "O 0.74 -0.93 -2.93", "O -1.00 0.87 -2.88", "O -1.31 0.21 -0.37", "O 0.81 -0.81 -0.08", "O 0.77 -0.94 3.19", "O -1.09 0.88 3.13", "O -1.63 -1.50 1.60", "O -1.48 -0.96 -0.95", "O 1.23 1.43 1.54"], "next_state_found": {"method": "HSE06", "higher_by_eV": {"HSE06": 0.19}, "net_spin_μB": 2, "structure": "One Al lies 0.39 Å from a 6-fold site of Ti, with 6 O at 1.77 to 2.04 Å. One Mg lies on a 6-fold site of Ti, with 6 O at 2.03 to 2.25 Å. Those two atoms are 3.14 Å apart. Of the host's other atoms, these have drawn together: O–O from 2.78 to 1.31 Å. Of the host's other atoms, these have drawn apart: O–Ti from 1.95 to 2.88 Å and Ti–O from 1.98 to 2.60 Å. Its largest moments, in μB, are 0.86 on O, 0.50 on O and 0.41 on O."}}, {"method": "HSE06", "charge": 0, "stable_for_fermi_levels_eV": [0.31, 0.57], "net_spin_μB": 1, "structure": "One Al lies 0.39 Å from a 6-fold site of Ti, with 6 O at 1.77 to 2.04 Å. One Mg lies on a 6-fold site of Ti, with 6 O at 1.99 to 2.30 Å. Those two atoms are 3.16 Å apart. Of the host's other atoms, these have drawn together: O–O from 2.78 to 1.31 Å. Of the host's other atoms, these have drawn apart: O–Ti from 1.95 to 2.86 Å and Ti–O from 1.98 to 2.64 Å. Its largest moments, in μB, are 0.48 on O and 0.43 on O.", "energy_eV": {"HSE06": 2544.549}, "of_which_Kumagai_Oba_correction_eV": 0, "nearest_atoms": ["Al 0.14 0.10 -1.57", "Mg -0.14 -0.10 1.57", "O 1.21 1.50 -1.41", "O 0.72 -0.89 -2.93", "O 0.79 -0.81 -0.10", "O -1.02 0.90 -2.86", "O -1.34 0.32 -0.34", "O 0.74 -0.90 3.17", "O -1.57 -0.83 -0.93", "O -1.67 -1.45 1.59", "O 1.21 1.48 1.53", "O -1.12 0.92 3.09"], "next_state_found": {"method": "HSE06", "higher_by_eV": {"HSE06": 0.18}, "net_spin_μB": 1, "structure": "One Mg lies on a 6-fold site of Ti, with 6 O at 1.98 to 2.32 Å. One Al lies on a 6-fold site of Ti, with 6 O at 1.88 to 1.97 Å. Those two atoms are 3.66 Å apart. Of the host's other atoms, these have drawn together: O–O from 2.78 to 1.30 Å. Of the host's other atoms, these have drawn apart: O–Ti from 1.95 to 2.90 Å. Its largest moments, in μB, are 0.49 on O and 0.42 on O."}}, {"method": "HSE06", "charge": -1, "stable_for_fermi_levels_eV": null, "net_spin_μB": 0, "structure": "One Al lies on a 6-fold site of Ti, with 6 O at 1.82 to 1.95 Å. One Mg lies on a 6-fold site of Ti, with 6 O at 2.02 to 2.10 Å. Those two atoms are 3.00 Å apart. Of the host's other atoms, these have drawn together: O–O from 2.78 to 1.48 Å. Of the host's other atoms, these have drawn apart: O–Ti from 1.95 to 2.93 Å.", "energy_eV": {"HSE06": 2545.252}, "of_which_Kumagai_Oba_correction_eV": 0.113}, {"method": "HSE06", "charge": -2, "stable_for_fermi_levels_eV": null, "net_spin_μB": 1, "structure": "One Al lies on a 6-fold site of Ti, with 6 O at 1.87 to 1.96 Å. One Mg lies on a 6-fold site of Ti, with 6 O at 2.04 to 2.09 Å. Those two atoms are 3.01 Å apart. Its largest moments, in μB, are 0.90 on O.", "energy_eV": {"HSE06": 2545.958}, "of_which_Kumagai_Oba_correction_eV": 0.306}, {"method": "HSE06", "charge": -3, "stable_for_fermi_levels_eV": [0.57, 3.38], "net_spin_μB": 0, "structure": "One Al lies on a 6-fold site of Ti, with 6 O at 1.88 to 1.99 Å. One Mg lies on a 6-fold site of Ti, with 6 O at 2.04 to 2.08 Å. Those two atoms are 2.94 Å apart.", "energy_eV": {"HSE06": 2546.263}, "of_which_Kumagai_Oba_correction_eV": 0.261, "nearest_atoms": ["Al 0.00 0.00 -1.47", "Mg 0.00 0.00 1.47", "O 0.91 -0.92 -0.11", "O -0.92 0.91 -0.11", "O -0.89 0.89 -2.91", "O 0.89 -0.89 -2.91", "O 1.40 1.40 -1.46", "O -1.40 -1.40 -1.46", "O -1.46 -1.45 1.51", "O 1.45 1.45 1.51", "O 0.92 -0.93 3.08", "O -0.93 0.93 3.08"], "next_state_found": {"method": "HSE06", "higher_by_eV": {"HSE06": 0.11}, "net_spin_μB": 0, "structure": "One Al lies on a 6-fold site of Ti, with 6 O at 1.90 to 1.95 Å. One Mg lies on a 6-fold site of Ti, with 6 O at 2.04 to 2.08 Å. Those two atoms are 3.56 Å apart."}}], "search": {"charges_tried": [-5, -4, -3, -2, -1, 0, 1, 2], "r2SCAN_relaxations_in_the_small_cell": 397, "r2SCAN_relaxations_in_the_main_cell": 44, "HSE06_relaxations": 45}, "host_crystal": {"lattice": "relaxed in r²SCAN", "primitive_cell_Å": ["0.0000 0.0000 2.9535", "4.5969 0.0000 0.0000", "0.0000 4.5969 0.0000"], "atoms_Å": ["Ti 0.0000 0.0000 0.0000", "Ti 2.2985 2.2985 1.4767", "O 1.4004 1.4004 0.0000", "O 3.1965 3.1965 0.0000", "O 0.8980 3.6989 1.4767", "O 3.6989 0.8980 1.4767"], "static_permittivity_in_r2SCAN_xx_yy_zz": ["taken as 300, since a polar vibration is very soft", "taken as 300, since a polar vibration is very soft", "taken as 300, since a polar vibration is very soft"], "supercells": {"small": {"atoms": 78, "nearest_image_Å": 9.7}, "main": {"atoms": 144, "nearest_image_Å": 12.8, "matrix": [[3, 0, 2], [-3, 2, 0], [-3, 0, 2]], "k_point": [0.23, -0.23, 0.25]}, "large": {"atoms": 324, "nearest_image_Å": 16.4}}}, "notes_on_the_results": {"notes_with_values_in_HSE06_unless_they_name_another_method": ["This host has a very soft polar vibration, so its defects' energies depend more than most on the cell and the lattice.", "Al_Ti–Mg_Ti(+1) has more bonds between the host's anions than at -3, so its further holes may be held by the rearranged host as much as by the defect.", "Al_Ti–Mg_Ti(+2) has a state in which atoms of the host have joined or left their sites to take the further holes, which isn't counted. It would lie under the less positive charges for a Fermi level below 0.76 eV.", "As the cell gives it, Mg_Ti would also take the charge -3 within 0.3 eV of the conduction band. That isn't counted, as those electrons may be the host's own, and so may those of any level as near to that band.", "Mg_Ti(+2) has a state in which atoms of the host have joined or left their sites to take the further holes, which isn't counted. It would lie under the less positive charges for a Fermi level below 0.59 eV.", "In HSE06 the host traps a hole by itself, 0.20 eV from the band's edge, so a further one that a defect holds no more than 0.05 eV deeper isn't counted.", "In HSE06 the host traps an electron by itself, 0.10 eV from the band's edge, so a further one that a defect holds no more than 0.05 eV deeper isn't counted."]}, "run_times": ["search of many r²SCAN relaxations, four at a time, in the small cell, 11 runs (78 atoms): 588 to 1,240 s each on 16 vCPUs (AMD EPYC).", "r²SCAN relaxation, in the main cell, 45 runs: 44 to 364 s each on 8 vCPUs (AMD EPYC, Intel Xeon).", "HSE06 band edges, in the primitive cell (6 atoms): 9 s on 32 vCPUs (AMD EPYC).", "r²SCAN band edges, in the primitive cell, 2 runs (6 atoms): 6 to 11 s each on 32 vCPUs (AMD EPYC).", "HSE06 relaxation, in the main cell, 46 runs: 6 to 25 s each on one H100.", "r²SCAN relaxation, in the large cell: 66 s on 32 vCPUs (AMD EPYC).", "r²SCAN relaxation, in the large cell, 3 runs: 7 to 21 s each on one H100."]}